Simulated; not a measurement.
{"formula": "Hf2ZrCu4Si4", "space_group": "Immm", "property": "Bader charges", "method": {"name": "r²SCAN, with Bader's analysis of the density", "program": "our DFT code", "known_error": "In our tests on over 100 crystals, our DFT code's and VASP's mean charges of an element differed by 0.01 e in the median, and by about 0.3 e at most, in perchlorates, where our DFT code's match a calculation with all the electrons."}, "notes": ["Sites are numbered by element in the order of the structure's list, and are given only where an element's atoms differ by 0.05 e or more.", "A Bader charge is not an oxidation state: in a salt it's usually smaller, and in an alloy it also counts how the atoms share the space.", "Our own script averages the atoms' charges, and gives any maximum of the density on a bond between two like atoms of a non-metal or metalloid to those atoms.", "Electrons between the atoms, as in an electride, count as an atom's unless the density has a maximum there.", "The values leave out spin–orbit coupling."], "values": {"mean_charges_e": {"Hf": 1.59, "Zr": 1.49, "Cu": -0.42, "Si": -0.75}, "charges_of_unlike_sites_e": {"Si1": -1.02, "Si2": -0.48}, "mean_basin_volumes_Å3": {"Hf": 13.5, "Zr": 14.5, "Cu": 13.0, "Si": 16.8}}, "structure": {"cell": {"a": 3.9, "b": 6.353, "c": 12.98}, "sites": [["Hf", "4i", 0, 0, 0.3755], ["Zr", "2b", 0, 0.5, 0.5], ["Cu", "8l", 0, 0.1928, 0.1701], ["Si", "4g", 0, 0.3101, 0], ["Si", "4j", 0.5, 0, 0.2165]], "relaxed_in": "r²SCAN", "starting_structure": "a calculated one from the Open Quantum Materials Database"}, "ground_state": {"method": "r²SCAN", "program": "our DFT code", "energy_above_hull_meV_per_atom": 4, "magnetic_order": "none"}, "run_times": {"this_property": ["Our DFT code, r²SCAN single point with Bader charges (11 atoms, 648 k-points): 19 s on 16 vCPUs (AMD EPYC)."]}}